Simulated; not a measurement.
{"formula": "FrRbAg2Te2", "space_group": "P-3m1", "property": "spin–orbit splittings at the band edges", "method": {"name": "r²SCAN with spin–orbit coupling", "program": "dft", "known_error": "In our tests on 11 semiconductors with no atom heavier than tellurium, r²SCAN's split-off energies were typically 5% under the measured ones (in Carrier and Wei, arXiv:cond-mat/0403409), while its gaps are usually too narrow, and its spin splittings have had only one test against measurement (Sakano et al., arXiv:1205.3005)."}, "notes": ["The bands, and so the gap, were made self-consistent with spin–orbit coupling, with no atom moved.", "The crystal has an inversion, which with time reversal keeps every level twofold, so no band's spins are split.", "The remaining notes are on the crystal's structure and ground state.", "Nearly all the compounds of Fr from which the hull is built are copies of like elements' compounds, so a missing competing phase is likelier than usual.", "r²SCAN+rVV10 puts Cu's and Ag's filled d levels too high, so such a compound's gap is typically 0.6 to 1.1 eV too narrow, and can close.", "With spin–orbit coupling a gap in r²SCAN+rVV10 is usually too narrow, so it needn't be nearer the real one than the gap without."], "structure": {"cell": {"a": 4.807, "c": 10.685}, "sites": [["Fr", "1a", 0, 0, 0], ["Rb", "1b", 0, 0, 0.5], ["Ag", "2d", "1/3", "2/3", 0.266], ["Te", "2d", "1/3", "2/3", 0.7343]], "relaxed_in": "r²SCAN+rVV10", "starting_structure": "a guess, made by putting other elements into another crystal's structure, with its cell estimated from like compounds, by learned potentials and a fit to DFT's volumes"}, "values": {"r²SCAN_gap_without_the_coupling_eV": 0.89, "r²SCAN_gap_with_the_coupling_eV": 0.74, "valence_top_at": "Γ", "conduction_bottom_at": "Γ", "valence_spin_splitting_meV": 0, "valence_spin_splitting_coefficient_α_eV_Å": 0, "conduction_spin_splitting_meV": 0, "conduction_spin_splitting_coefficient_α_eV_Å": 0}, "ground_state": {"method": "r²SCAN+rVV10", "program": "dft", "energy_above_hull_meV_per_atom": 0, "magnetic_order": "none"}, "notes_on_the_results": {"notes": ["Without the coupling, neither edge is a threefold level that lies clear of the other bands, so no split-off energy is given."]}, "run_times": {"this_property": ["r²SCAN single point, 2 runs (6 atoms): 4 s (75 k-points) and 7 s (243 k-points) on 4 vCPUs (AMD EPYC).", "r²SCAN single point with band energies, 2 runs (6 atoms, 144 k-points): 5 s (bands at 4 k-points) and 12 s (bands at 99 k-points) on 4 vCPUs (AMD EPYC).", "r²SCAN+SOC single point with band energies (6 atoms, 72 k-points, with a search for the band edges over many further k-points): 63 s on 16 vCPUs (Intel Xeon).", "Together these used 19 vCPU-minutes."]}}